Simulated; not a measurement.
{"formula": "LiTaN2", "space_group": "C2/c", "property": "Bader charges", "method": {"name": "r²SCAN, with Bader's analysis of the density", "program": "our DFT code", "known_error": "In our tests on over 100 crystals, our DFT code's and VASP's mean charges of an element differed by 0.01 e in the median, and by about 0.3 e at most, in perchlorates, where our DFT code's match a calculation with all the electrons."}, "notes": ["A Bader charge is not an oxidation state: in a salt it's usually smaller, and in an alloy it also counts how the atoms share the space.", "Our own script averages the atoms' charges, and gives any maximum of the density on a bond between two like atoms of a non-metal or metalloid to those atoms.", "The values leave out spin–orbit coupling.", "The remaining notes are on the crystal's structure and ground state.", "The gap in r²SCAN is typically 20 to 30% too narrow, by our tests."], "caution": "The crystal's structure or ground state is in some doubt; see the notes after the results.", "structure": {"cell": {"a": 5.984, "b": 11.949, "c": 5.386, "beta": 121.9}, "sites": [["Li", "4e", 0, 0.0539, 0.25], ["Li", "4e", 0, 0.822, 0.25], ["Ta", "4e", 0, 0.3052, 0.25], ["Ta", "4e", 0, 0.5663, 0.25], ["N", "8f", 0.2121, 0.4367, 0.2059], ["N", "8f", 0.2307, 0.3115, 0.7108]], "relaxed_in": "r²SCAN", "starting_structure": "a calculated one from the Alexandria database"}, "values": {"mean_charges_e": {"Li": 0.89, "Ta": 2.63, "N": -1.76}, "mean_basin_volumes_Å3": {"Li": 3.0, "Ta": 9.6, "N": 14.1}}, "ground_state": {"method": "r²SCAN", "program": "our DFT code", "energy_above_hull_meV_per_atom": 9, "magnetic_order": "none"}, "notes_on_the_results": {"notes": ["The remaining notes are on the crystal's structure and ground state.", "The crystal lies 9 meV per atom above another structure of this formula, one from the Materials Project in space group I4_1/amd."]}, "run_times": {"this_property": ["Our DFT code, r²SCAN single point with Bader charges (16 atoms, 245 k-points): 12 s on 16 vCPUs (Intel Xeon)."]}}